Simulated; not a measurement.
{"formula": "Ga3AlN4", "space_group": "Pm", "property": "point defect", "of": {"defect": "C on N's site", "site": ["N", "1a", 0.879, 0, 0.6653]}, "method": {"name": "r²SCAN supercell at one k-point, searched from several starting structures in PBEsol, corrected for its size, and set against HSE06's band edges", "program": "VASP 6.6.1, with our DFT code for the band edges and the permittivity, and pydefect 0.10.1 for the correction", "known_error": "Twenty-four acceptors' levels were 0.26 eV from measured ones on average, and mostly too deep; formation energies were 0.5 eV off for Schottky and Frenkel pairs, nearly all in halides, and a like calculation of neutral oxygen vacancies was 0.8 eV off."}, "notes": ["N₂ is taken as no richer than at 1000 K and 1 bar, and all else is at 0 K.", "Each charge's spin was chosen in PBEsol, at a k-point that splits degenerate levels, so a higher one may be the true one. Only the nearest neighbours are listed, so longer bonds may be left out. HSE06 often makes so wide a gap too narrow, by a few tenths of an eV or, in the widest, by over 2 eV, so levels may lie further from one edge or both than is given, and one just inside the true gap may be missed. The edges' error also passes into the formation energies of charged states, and of those with a shallow or localised carrier.", "The remaining notes are on the crystal's structure and ground state.", "The gap in r²SCAN is typically 20 to 30% too narrow, by our tests."], "structure": {"cell": {"a": 5.139, "b": 3.163, "c": 5.477, "beta": 90.04}, "sites": [["Ga", "1a", 0, 0, 0], ["Ga", "1a", 0.4994, 0, 0.6653], ["Ga", "1b", 0.0001, 0.5, 0.4964], ["Al", "1b", 0.4987, 0.5, 0.1642], ["N", "1a", 0.3819, 0, 0.0055], ["N", "1a", 0.879, 0, 0.6653], ["N", "1b", 0.3798, 0.5, 0.4909], ["N", "1b", 0.8675, 0.5, 0.1642]], "relaxed_in": "r²SCAN", "starting_structure": "a calculated one from the Materials Project"}, "values": {"host_band_gap_eV": 3.72, "stable_charges": null, "transition_levels": [{"charges": "+1/0", "above_valence_band_eV": null, "below_conduction_band_eV": null}, {"charges": "0/-1", "above_valence_band_eV": null, "below_conduction_band_eV": null}], "formation_energy_with_fermi_level_at_valence_band_top_eV": {"+2": null, "+1": null, "0": 2.58, "-1": 3.82}, "formation_energy_with_fermi_level_in_mid_gap_eV": 1.96, "growth_for_these_energies": {"favours_the_defect": "most", "chemical_potentials_from_elements_at_0_K_eV": {"C": 0.0, "N": -1.31}, "in_equilibrium_with": ["elemental C", "elemental Ga", "solid AlN from the Materials Project"]}, "unpaired_electrons": {"+1": null, "0": 1, "-1": 0}, "capture_of_a_carrier": {"charge_before": 0, "captures": "electron", "zero_phonon_line_eV": 2.47, "relaxation_energy_eV": null, "mean_phonon_energy_meV": null, "huang_rhys_factor": null, "classical_barrier_to_nonradiative_capture_eV": null, "emission_peak_if_radiative_eV": null, "emission_width_at_300_K_eV": null}}, "ground_state": {"method": "r²SCAN", "program": "our DFT code", "energy_above_hull_meV_per_atom": 4, "magnetic_order": "none"}, "notes_on_the_results": {"notes": ["Charges from +3 to −1 were calculated, in a supercell of 64 atoms whose images lie 9.8 Å apart. There, at one mean-value k-point, away from Γ, VASP relaxed 17 defect structures with PBEsol, and then, with r²SCAN, the best at each charge that the defect held. A relaxation stops, often at its first step in the second functional, once it is predicted to gain under 4 meV more in the first or 8 meV in the second, and that gain is counted. One that runs out of steps may have up to 50 meV left. The size correction (after Kumagai and Oba) uses a static permittivity of 9.0 to 10.1 by axis. Of three sites it is on the one that is lowest at a charge of −1, by 0.28 and 0.39 eV in PBEsol. Its other charges were started only there, and on another site its levels may differ. Of the four sites that N has, only three were calculated.", "Aligned by the mean electrostatic potential, HSE06's valence-band top lies 0.58 eV below r²SCAN's, and its conduction-band bottom 0.26 eV above r²SCAN's, whose gap is 2.88 eV with the supercell's settings. Unless it is said below, a deep level stays put while those edges move, so its depth changes by that edge's shift.", "At a charge of −1, it has 4 Ga at 1.92 Å, where N had 4 Ga at 1.94 Å. At a charge of 0, with one unpaired electron and 30% of the atoms' spin on one C, it has 4 Ga at 1.93 to 1.98 Å, where N had 4 Ga at 1.94 Å. At a charge of +1, with two unpaired electrons, it has 4 Ga at 1.96 to 2.01 Å, where N had 4 Ga at 1.94 Å.", "At a charge of +3 it or the atoms near it can rearrange, but the best such structure that was found didn't come out stable: it has 1 N at 1.38 Å and 3 Ga at 2.02 to 2.13 Å, where N had 4 Ga at 1.94 Å (of which 1 Ga is now 3.28 Å away), and lies 1.0 Å off the site, and one N atom has moved 1.0 Å towards the defect's site.", "These energies put the crystal 4 meV per atom above its competing phases of other formulas, which is within the functional's error, so it is taken as level with them, which narrows the chemical potentials' range or fixes them.", "At a charge of 0 the defect can capture an electron from the conduction-band bottom, which frees 2.47 eV. The energy that the atoms then give to phonons is too sensitive to the small forces that were left on the initial structure, so it isn't given, and nor is what follows from it. Any error in HSE06's gap passes into these energies.", "This method gives each carrier all of its band edge's move from r²SCAN to HSE06, or none of it, though a carrier may really take a part. Carriers that several atoms near the defect share are given none, which may leave the calculated state too low at a charge of +3, +2, +1 and 0. So the energy at a charge of +3 or +1 turns on that, and isn't settled. That leaves the list of stable charges and the level (+1/0) unsettled.", "At one or more charges, the potentials at the distant atoms, on which the correction for the supercell's size is aligned, disagree among themselves. So that correction is unusually uncertain there, and the values that it's likeliest to spoil aren't given.", "With two or more holes, this defect may have a lower structure than the search found, since the atoms around it can then bond or move in more ways than were tried. So the values that this is likeliest to change aren't given, and the others are for the structures that were found.", "The remaining notes are on the crystal's structure and ground state.", "An estimate puts this formula's other structure higher. It rests on a stored DFT result in our DFT code's r²SCAN."]}, "run_times": {"this_property": ["Our DFT code, r²SCAN single point (8 atoms, 90 k-points): 5 s on 4 vCPUs (AMD EPYC 9R45).", "Our DFT code, HSE06 single point with band energies (8 atoms, 108 k-points, bands at 1 k-point): 26 s on 16 vCPUs (Intel Xeon).", "Our DFT code, r²SCAN single point with band energies (8 atoms, 216 k-points, bands at 4 k-points): 6 s on 4 vCPUs (AMD EPYC 9R45).", "Our DFT code, r²SCAN DFPT Γ-point phonons, permittivity and Born charges with their ground state (8 atoms, 168 k-points, further k-points of its own for the field's response): 50 s on 4 vCPUs (Intel Xeon Platinum 8488C).", "pydefect, finite-size charge corrections, 25 runs: 2 to 3 s each on 4 vCPUs (Intel Xeon), summing to 52 s.", "Its runs, timed or not, include those on the perfect crystal, and any on an element, but not those behind its hull of competing phases."]}}